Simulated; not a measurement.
{"title": "Be in place of Ga, by its depth in GaN(000-1)-2×2 with Ga adatoms", "sort": "surface segregation", "process": "epitaxy on GaN from the vapour, or its doping, pretreatment or contamination", "equation": "Be (deep) + Ga (shallow) → Be (shallow) + Ga (deep)", "surface": "GaN(000-1)-2×2 with Ga adatoms: the face that ends in N, with one adatom over a hollow and one rest atom in each 2×2 unit. It is clean.", "series": [{"series": "surface segregation, as the dopant changes (its sublattice: cation sites; crystal: GaN; face: (000-1)-2×2 with metal adatoms; cover: none)", "what_changes": "the dopant", "here": "Be"}, {"series": "surface segregation, as the face changes (dopant: Be; its sublattice: cation sites; crystal: GaN; cover: none)", "what_changes": "the face", "here": "(000-1)-2×2 with metal adatoms"}], "method": {"slab": "The slab has 10 atomic layers, and was built at the bulk's r²SCAN+rVV10 lattice constants. Its lowest two layers are held, as is the underside's ending of H on three dangling bonds in four and NH₃ on the fourth. The top's reconstruction and cover were chosen, and weren't tested against others. The dopant was relaxed from the lattice's sites. No other form, such as an interstitial, was searched for. For this record DFT relaxed all but the 45 held atoms of the slab's 144 (BeGa₆₂N₆₃H₁₈), in a periodic cell of 11.01 by 11.01 Å at 120° (1.05 nm²) that is 27.5 Å high.", "dft": "Plane-wave PAW DFT in our DFT code, with a cutoff of 510 eV (around which the plane waves fade out), a 2×2 mesh of k-points shifted from Γ by 0.5 and 0.5 of a step, Gaussian smearing of 0.02 eV and a dipole correction. Structures were converged on r²SCAN+rVV10's own forces, to 0.03 eV/Å unless a doubt says otherwise, by our optimiser, in which a learned potential only chooses the next point. Each energy is then a single point with a search for lower electronic states, magnetic ones included. The values in HSE06-D3(BJ), rev-vdW-DF2 and RPBE are such single points on r²SCAN+rVV10's structures, and not those methods' own minima or saddles. RPBE has no dispersion term, so can put a state that dispersion binds, as it does a large adsorbed molecule, far too high.", "search": "Each slab was relaxed by DFT from the built lattice, with no search for rebuilt forms, so a lower form may exist.", "warnings": "The optimiser's points go through the program's interface for dynamics, which can warn of a trajectory's energy whenever the search jumps to an unrelated structure. A real change of electronic state at a given structure shows against its single point, and is then listed as a doubt."}, "known_errors": ["This sort of step missed our check against measurements. Against 6 measured segregation enthalpies on Si(001) and Ge(001), r²SCAN+rVV10 was off by 0.29 eV on average (53% of their mean size), and too low in 4. On the same structures the error was 0.30 eV (53%) in HSE06-D3(BJ), 0.26 eV (47%) in rev-vdW-DF2, 0.28 eV (51%) in RPBE. Of 9 differences over 0.3 eV between those cases, r²SCAN+rVV10 had the right sign in 8, and was off by 0.39 eV (72%) on average. The references are all one laboratory's, from growth that may not have reached equilibrium, and no compound was checked.", "On our structures, mostly of non-metals, VASP's single points repeated 133 of r²SCAN+rVV10's barriers to 0.008 eV on average (1% of their mean size), and 159 reaction energies to 0.012 eV (1%). A finer k-mesh moved such values by under 0.01 eV on average (under 1%), and by 0.17 eV at most.", "Segregation energies can depend more on the k-mesh than that average, where the dopant gives a carrier. A dopant can also give its carrier to the surface's own states, and its energy then needn't have levelled off by the deep reference's layer.", "Energies are electronic ones, extrapolated to no smearing, with no zero-point, thermal or entropy terms and no spin–orbit coupling. They hold for this slab and coverage, and the slab's size wasn't varied for this case."], "doubts": ["This thin slab has an unscreened field from the crystal's polarisation, which a thick film lacks. It shifts a charged dopant's energy with depth, so these values aren't a thick film's.", "Some of these results are doubtful; see the notes after them."], "values": [{"quantity": "segregation energy to an adatom's place", "definition": "The neutral slab's energy with the Be atom there, less that with it in the sixth atomic layer, so it's negative where the shallower site is favoured. There is one Be atom to 105 Å² of the face, so neither state is the dilute bulk's. Where a layer has several such sites, the lowest counts. A state whose carrier was spread out was also relaxed from the structure and moments of one in which it's trapped.", "eV": {"r²SCAN+rVV10": -1.76, "HSE06-D3(BJ)": -2.39, "rev-vdW-DF2": -1.19, "RPBE": -1.18}, "agreement": "The slab's 3 methods with dispersion agree on the sign, and span 1.20 eV, or 68% of r²SCAN+rVV10's value. RPBE, without dispersion, has the same sign as r²SCAN+rVV10."}, {"quantity": "segregation energy to the second atomic layer", "definition": "As for the value before, at this site.", "eV": {"r²SCAN+rVV10": -1.2, "HSE06-D3(BJ)": -1.74, "rev-vdW-DF2": -0.85, "RPBE": -0.84}, "agreement": "The slab's 3 methods with dispersion agree on the sign, and span 0.89 eV, or 74% of r²SCAN+rVV10's value. RPBE, without dispersion, has the same sign as r²SCAN+rVV10."}, {"quantity": "segregation energy to the fourth atomic layer", "definition": "As for the value before, at this site.", "eV": {"r²SCAN+rVV10": -0.44, "HSE06-D3(BJ)": -0.84, "rev-vdW-DF2": -0.25, "RPBE": -0.26}, "agreement": "The slab's 3 methods with dispersion agree on the sign, and span 0.59 eV, or 134% of r²SCAN+rVV10's value. RPBE, without dispersion, has the same sign as r²SCAN+rVV10."}], "notes": ["HSE06-D3(BJ)'s values are less sure, since the program warned of the state “Be in the sixth atomic layer” (excitonic instability).", "In HSE06-D3(BJ) the total moment of the state “Be in the sixth atomic layer” doesn't fit the number of electrons, since levels are partly filled over the k-points. A state with a gap may lie lower in that method."], "states": {"about": "All of these are r²SCAN+rVV10's, unless a key names another method. An atom's number is its place in the cell, and a bonded neighbour is any atom within about 1.3 times the sum of the covalent radii, which at a saddle can be a mere contact. Atoms' moments are Hirshfeld's. A slab's gap and edges are those of the whole thin slab at its k-points, surface states and underside included, so they aren't the material's own. Those points omit Γ, so they can overstate even the slab's gap, and serve only to compare states. The dipole is the whole cell's, and is positive where its positive end is on top.", "each": [{"state": "Be in an adatom's place", "formula": "BeGa₆₂N₆₃H₁₈", "forms_relaxed_by_dft": 1, "bonded_neighbours_Å": {"Be143": "N10 1.72, N5 1.75, N8 1.76"}, "bader_charges_e": {"Be143": 1.72}, "moments_muB": {"cell": 1.0, "N4": 0.69}, "gap_eV": {"r²SCAN+rVV10": 0.46, "HSE06-D3(BJ)": 1.34}, "band_edges_from_the_vacuum_eV": {"r²SCAN+rVV10": {"highest_filled": -5.13, "lowest_empty": -4.67}, "HSE06-D3(BJ)": {"highest_filled": -5.42, "lowest_empty": -4.08}}, "dipole_e_Å": -0.3, "positions_Å": "N5 1.92 3.33 19.35; N8 4.40 4.77 19.35; N10 1.92 6.20 19.35; Be143 2.73 4.79 19.89"}, {"state": "Be in the second atomic layer", "formula": "BeGa₆₂N₆₃H₁₈", "forms_relaxed_by_dft": 2, "bonded_neighbours_Å": {"Be18": "N4 1.69, N30 1.72, N5 1.85, N8 1.85"}, "bader_charges_e": {"Be18": 1.73}, "moments_muB": {"cell": 1.0, "N4": 0.72}, "gap_eV": {"r²SCAN+rVV10": 1.05, "HSE06-D3(BJ)": 1.72}, "band_edges_from_the_vacuum_eV": {"r²SCAN+rVV10": {"highest_filled": -4.87, "lowest_empty": -3.82}, "HSE06-D3(BJ)": {"highest_filled": -4.96, "lowest_empty": -3.24}}, "dipole_e_Å": -0.08, "positions_Å": "N4 4.49 1.76 18.88; N5 1.98 3.25 19.18; N8 4.45 4.68 19.18; Be18 3.67 3.18 18.44; N30 3.67 3.17 16.72"}, {"state": "Be in the fourth atomic layer", "formula": "BeGa₆₂N₆₃H₁₈", "forms_relaxed_by_dft": 2, "bonded_neighbours_Å": {"Be40": "N52 1.76, N28 1.82, N30 1.82, N25 1.82"}, "bader_charges_e": {"Be40": 1.73}, "moments_muB": {"cell": 1.0, "N4": 0.66}, "gap_eV": {"r²SCAN+rVV10": 0.43, "HSE06-D3(BJ)": 1.11}, "band_edges_from_the_vacuum_eV": {"r²SCAN+rVV10": {"highest_filled": -4.6, "lowest_empty": -4.17}, "HSE06-D3(BJ)": {"highest_filled": -4.61, "lowest_empty": -3.49}}, "dipole_e_Å": 0.07, "positions_Å": "N25 3.73 0.10 16.54; N28 6.30 1.59 16.54; N30 3.73 3.07 16.54; Be40 4.59 1.59 15.93; N52 4.59 1.59 14.18"}, {"state": "Be in the sixth atomic layer", "formula": "BeGa₆₂N₆₃H₁₈", "forms_relaxed_by_dft": 3, "bonded_neighbours_Å": {"Be63": "N75 1.81, N51 1.81, N49 1.81, N53 1.84"}, "bader_charges_e": {"Be63": 1.73}, "gap_eV": {"r²SCAN+rVV10": 0.0, "HSE06-D3(BJ)": 0.0}, "dipole_e_Å": -0.14, "positions_Å": "N49 1.77 0.11 14.05; N51 -0.79 1.59 14.05; N53 1.77 3.07 14.05; Be63 0.91 1.58 13.41; N75 0.92 1.59 11.60"}]}, "notes_on_the_results": {"doubts": ["In the deep reference the dopant's carrier is spread out, while with the dopant in some shallower sites it's trapped on one other atom. Those values include that trapping, which a hybrid tends to favour."]}, "run_times": ["r²SCAN+rVV10 relaxation in our DFT code, with the learned potential PET-MAD choosing the steps, 8 runs (144 atoms): 712 to 2,954 s each on 16 vCPUs (AMD EPYC, Intel Xeon).", "r²SCAN+rVV10 single point in our DFT code, with a search for lower electronic states, 8 runs (144 atoms): 263 to 704 s each on 16 vCPUs (AMD EPYC, AMD EPYC 9755, Intel Xeon, Intel Xeon 6975P-C).", "rev-vdW-DF2 single point in our DFT code, with a search for lower electronic states, 4 runs (144 atoms): 164 to 488 s each on 16 vCPUs (AMD EPYC, Intel Xeon).", "RPBE single point in our DFT code, with a search for lower electronic states, 4 runs (144 atoms): 226 to 402 s each on 16 vCPUs (Intel Xeon).", "HSE06-D3(BJ) single point in our DFT code, with a search for lower electronic states, 3 runs (144 atoms): 25 to 46 s each on one H100.", "HSE06-D3(BJ) single point in our DFT code, with a search for lower electronic states (144 atoms): 727 s on 32 vCPUs (AMD EPYC)."]}